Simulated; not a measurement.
{"formula": "CaSn2P2", "space_group": "P6_3/mmc", "property": "infrared spectrum", "method": {"name": "r²SCAN+rVV10, from the harmonic vibrations at Γ and the Born charges, with the response to a field in r²SCAN", "program": "dft", "known_error": "In our tests of r²SCAN on 200 measured infrared and Raman lines of 41 crystals, half of the frequencies were within 1.6% and nine in ten within 7%, soft ones worst, but no intensity was compared with a measurement."}, "notes": ["By symmetry, the optical modes are 2A1g + 2E1g + 2E2g, seen in Raman spectra alone; 2A2u + 2E1u, seen in infrared spectra alone; and 2B1g + 3B2u + 3E2u, seen in neither.", "Only a few kinds of bond are examined in naming a mode's motion, so it may also stretch others.", "The lines are at their harmonic, transverse frequencies, and a negative one is imaginary. Stability away from Γ wasn't calculated. Intensities are areas, averaged over directions and for a mole of the formula as it's written. A relative one has the largest as 100, and is null where symmetry forbids the line. Brackets give the direction of the field that is absorbed. Only the main shares of the kinetic energy are given.", "The values leave out spin–orbit coupling."], "caution": "Some of these results are doubtful; see the notes after them.", "structure": {"cell": {"a": 3.918, "c": 21.569}, "sites": [["Ca", "2a", 0, 0, 0], ["Sn", "4f", "1/3", "2/3", 0.1502], ["P", "4f", "1/3", "2/3", 0.5846]], "relaxed_in": "r²SCAN+rVV10", "starting_structure": "a calculated one, made by putting other elements into a structure from the Materials Project or the Crystallography Open Database and relaxing it with the learned potential PET-OMat"}, "values": {"infrared_active_lines": 4, "strongest_line_cm-1": 259, "its_intensity_km_per_mol": 1796, "total_intensity_km_per_mol": 2170, "highest_polar_longitudinal_frequency_cm-1": 333, "lines": [{"frequency_cm-1": -13, "symmetry": "E2u", "relative_intensity": null, "raman_active": false, "kinetic_energy": "Sn 70%, P 18%"}, {"frequency_cm-1": 26, "symmetry": "B2u", "relative_intensity": null, "raman_active": false, "kinetic_energy": "Sn 69%, P 19%"}, {"frequency_cm-1": 54, "symmetry": "E1g", "relative_intensity": null, "raman_active": true, "kinetic_energy": "Sn 88%"}, {"frequency_cm-1": 55, "symmetry": "E2g", "relative_intensity": null, "raman_active": true, "kinetic_energy": "Sn 88%"}, {"frequency_cm-1": 82, "symmetry": "B1g", "relative_intensity": null, "raman_active": false, "kinetic_energy": "Sn 87%"}, {"frequency_cm-1": 87, "symmetry": "A1g", "relative_intensity": null, "raman_active": true, "kinetic_energy": "Sn 86%"}, {"frequency_cm-1": 138, "symmetry": "E1u (⊥ c)", "relative_intensity": 0, "raman_active": false, "kinetic_energy": "Ca 75%, Sn 21%"}, {"frequency_cm-1": 138, "symmetry": "E2u", "relative_intensity": null, "raman_active": false, "kinetic_energy": "Ca 75%, Sn 21%"}, {"frequency_cm-1": 223, "symmetry": "A2u (∥ c)", "relative_intensity": 1, "raman_active": false, "kinetic_energy": "Ca 76%, Sn 21%"}, {"frequency_cm-1": 226, "symmetry": "B2u", "relative_intensity": null, "raman_active": false, "kinetic_energy": "Ca 70%, Sn 23%"}, {"frequency_cm-1": 253, "symmetry": "E1g", "relative_intensity": null, "raman_active": true, "kinetic_energy": "P 88%", "motion": "stretches Sn–P"}, {"frequency_cm-1": 253, "symmetry": "E2g", "relative_intensity": null, "raman_active": true, "kinetic_energy": "P 88%", "motion": "stretches Sn–P"}, {"frequency_cm-1": 258, "symmetry": "E2u", "relative_intensity": null, "raman_active": false, "kinetic_energy": "P 77%", "motion": "stretches Sn–P"}, {"frequency_cm-1": 259, "symmetry": "E1u (⊥ c)", "relative_intensity": 100, "raman_active": false, "kinetic_energy": "P 77%", "motion": "stretches Sn–P"}, {"frequency_cm-1": 304, "symmetry": "A2u (∥ c)", "relative_intensity": 19, "raman_active": false, "kinetic_energy": "P 78%", "motion": "stretches Sn–P"}, {"frequency_cm-1": 319, "symmetry": "B1g", "relative_intensity": null, "raman_active": false, "kinetic_energy": "P 87%", "motion": "stretches Sn–P"}, {"frequency_cm-1": 319, "symmetry": "A1g", "relative_intensity": null, "raman_active": true, "kinetic_energy": "P 86%", "motion": "stretches Sn–P"}, {"frequency_cm-1": 333, "symmetry": "B2u", "relative_intensity": null, "raman_active": false, "kinetic_energy": "P 75%, Ca 18%", "motion": "stretches Sn–P"}]}, "ground_state": {"method": "r²SCAN+rVV10", "program": "dft", "energy_above_hull_meV_per_atom": 58, "magnetic_order": "none"}, "notes_on_the_results": {"notes": ["The Born charges, as means over directions and each element's atoms, are 2.20 for Ca, 1.77 for Sn and −2.87 for P. A line's dipole needn't follow from the mean Born charges, since their principal values run from 0.82 to 2.25 for Sn and from −3.34 to −1.95 for P.", "The lowest vibration at Γ, at 13i cm⁻¹, is too near zero to tell whether the crystal would distort.", "The remaining notes are on the crystal's structure and ground state.", "The crystal lies 58 meV per atom above another structure of this formula, one from Alexandria in space group R-3m.", "At its size, the gap in r²SCAN+rVV10 is typically 20 to 40% too narrow, by our tests, and can be under half the real one."]}, "run_times": {"this_property": ["r²SCAN+rVV10 finite-difference Γ-point phonons with their ground state (10 atoms, 128 k-points): 90 s on 16 vCPUs (Intel Xeon).", "r²SCAN DFPT permittivity and Born charges with their ground state (10 atoms, 128 k-points, 200-point k-mesh for the field's response in a reduced basis, 1,296-point k-mesh for the sum of the electric susceptibility): 37 s on one H100 GPU.", "Together these used 24 vCPU-minutes and 37 s of an H100."]}}